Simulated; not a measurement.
{"formula": "Pd3Bi2S2", "space_group": "I2_13", "property": "orbital make-up of the electronic states", "method": {"name": "r²SCAN, with Löwdin's projections of the states", "program": "our DFT code", "known_error": "In our tests on 61 crystals, our DFT code and VASP agreed within 0.05 eV on a centre and 1 point on a share nine times in ten, but another choice of orbitals often changes a share by 10 to 60% of itself, and typically moves a centre by 0.1 eV, or by 0.3 for an early metal's d and 0.7 for a metal's p."}, "notes": ["Our DFT code projects the states on free atoms' orbitals, made orthogonal by Löwdin's method, and our own script averages over energy, so counts and shares are approximate.", "A shell's centre is the mean energy of the middle 80% of its filled states, over all its element's atoms, and its marks are the means around their 10% and 90% points. Its count includes its share of the bonds, so a formally empty shell has one too.", "Energies are from the Fermi level, and states are counted down to −12 eV, or −17 for Bi 6s, Bi 6p and S 3p. A shell may have gaps between its marks, so its centre is a mean and needn't be a level. Weight in a distant band can pull a mark far out, and the centre too.", "Densities of states are of both spins, and are converged to about 5%, except beside narrow peaks and in dips. Those at the Fermi level are averaged over about 0.1 eV, so beside a steep edge they take in its tail.", "The rest of the states lies in shells that aren't named, such as most elements' outer s, or in no orbital, as between the atoms. Most metals' empty p shells aren't projected on, so their neighbours' counts and shares take in part of that weight.", "These states are calculated without spin–orbit coupling, which would split Bi 6p."], "values": {"filled_shells": {"Pd 4d": {"electrons_per_atom": 9.1, "centre_eV": -3.52, "lower_mark_eV": -5.5, "upper_mark_eV": -1.8}, "Bi 6s": {"electrons_per_atom": 1.9, "centre_eV": -11.22, "lower_mark_eV": -11.9, "upper_mark_eV": -5.1}, "Bi 6p": {"electrons_per_atom": 2.8, "centre_eV": -3.42, "lower_mark_eV": -5.8, "upper_mark_eV": -0.6}, "S 3p": {"electrons_per_atom": 4.5, "centre_eV": -4.01, "lower_mark_eV": -6.2, "upper_mark_eV": -1.3}}, "states_at_the_fermi_level_per_eV_per_atom": 0.22, "mean_states_per_eV_per_atom_in_ranges_from_the_fermi_level": {"−1.5 to 0 eV": 0.42, "−0.3 to 0 eV": 0.24, "0 to 0.3 eV": 0.23, "0 to 1.5 eV": 0.47}, "shares_at_the_fermi_level_percent": {"Bi 6p": 47, "Pd 4d": 23, "S 3p": 19, "Bi 6s": 3, "the rest": 8}, "states_at_the_fermi_level_per_eV_per_atom_of_its_element": {"Pd 4d": 0.11, "Bi 6s": 0.019, "Bi 6p": 0.36, "S 3p": 0.15}}, "structure": {"cell": {"a": 8.389}, "sites": [["Pd", "12b", 0.2814, 0, 0.25], ["Bi", "8a", 0.005, 0.005, 0.005], ["S", "8a", 0.2774, 0.2774, 0.2774]], "relaxed_in": "r²SCAN", "starting_structure": "a calculated one from the Materials Project"}, "ground_state": {"method": "r²SCAN", "program": "our DFT code", "energy_above_hull_meV_per_atom": 0, "magnetic_order": "none"}, "notes_on_the_results": {"notes": ["Within 1.5 eV of the Fermi level the density of states, per eV and atom and averaged over about 0.1 eV, is highest (0.93) at the lower end of that range. Within 1.5 eV of the Fermi level it is lowest (0.22) at the Fermi level."]}, "run_times": {"this_property": ["Our DFT code, r²SCAN single point with density of states (14 atoms, 6×6×6 k-mesh, 11×11×11 k-mesh for the density of states): 31 s on 16 vCPUs (AMD EPYC)."]}}